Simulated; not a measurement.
{"formula": "BaAu2SnS4", "space_group": "I222", "property": "band gap", "method": {"name": "HSE06, without phonons or spin–orbit coupling, but for the values that name the coupling", "program": "dft", "known_error": "In our tests on 150 semiconductors to which it gave 1 to 4 eV, HSE06 missed the measured gap by 0.3 eV on average, and was up to about 1 eV too narrow in ionic ones."}, "notes": ["The change that spin–orbit coupling makes to the gap is from HSE06 made self-consistent with it.", "In our tests on 16 gaps under 4 eV, HSE06 with the coupling was 0.2 eV narrower than measured on average, and it can be 1 eV narrower in an ionic crystal.", "Coordinates of k are in the reciprocal axes of the conventional cell."], "values": {"band_gap_eV": 1.51, "gap_type": "indirect", "valence_top_at": "zone-boundary point k = (0, 0, 1)", "conduction_bottom_at": "Γ", "least_direct_gap_eV": 1.85, "least_direct_gap_at": "zone-boundary point k = (0, 0, 1)", "band_gap_with_spin_orbit_eV": 1.46, "least_direct_gap_with_spin_orbit_eV": 1.81}, "structure": {"cell": {"a": 6.533, "b": 7.811, "c": 8.136}, "sites": [["Ba", "2a", 0, 0, 0], ["Au", "4j", 0, 0.5, 0.1806], ["Sn", "2c", 0, 0, 0.5], ["S", "8k", 0.2125, 0.1758, 0.323]], "relaxed_in": "r²SCAN+rVV10", "starting_structure": "a calculated one, made by putting other elements into a structure from the Materials Project or the Crystallography Open Database and relaxing it with the learned potential PET-OMat"}, "ground_state": {"method": "r²SCAN+rVV10", "program": "dft", "energy_above_hull_meV_per_atom": 24, "band_gap_eV": 0.99, "band_gap_with_spin_orbit_eV": 0.94, "magnetic_order": "none"}, "notes_on_the_results": {"notes": ["The remaining notes are on the crystal's structure and ground state.", "The crystal lies 24 meV per atom above another structure of this formula, one from OQMD in space group C222_1."]}, "run_times": {"this_property": ["HSE06 single point with band energies, 2 runs (8 atoms, bands at 1 k-point): 6 s (3×3×3 k-mesh) and 14 s (4×4×4 k-mesh) on 16 vCPUs (AMD EPYC).", "HSE06+SOC single point with band energies (8 atoms, 3×3×3 k-mesh, bands at 1 k-point): 59 s on 16 vCPUs (AMD EPYC).", "Together these used 21 vCPU-minutes."]}}